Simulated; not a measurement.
{"formula": "Cu3FeO6", "space_group": "Cmmm", "property": "relaxed structure and formation energy", "method": {"name": "r²SCAN+U (U = 3 eV on Cu and 2.5 eV on Fe)", "program": "dft", "known_error": "On oxides, oxysalts and halides of mono- and divalent Cu in our tests, each left out of the fit of its elements' energies, it missed measured formation enthalpies by 0.02 eV per atom on average. Its competing phases and elements may have used any of our builds. Put on one zero, their energies agreed within 0.13 meV per atom in nine of ten, but about one magnetic run in fifty ended in another state."}, "notes": ["A learned potential took the relaxation's first steps, and DFT finished it. No distortion of lower symmetry was looked for, except any that an order of spins or orbitals brings, so the crystal may be unstable against one.", "The hull is built from a list of measured and predicted phases of these elements, in the same method. Most of those were relaxed by a learned potential and then loosely by DFT, which in a few left the potential's cell as it was.", "The energies of the metals with a U, and of O₂, F₂ and Cl₂, each have a shift that is fitted to measured formation enthalpies.", "A label such as Cu1 counts that element's sites, in the structure's order.", "The formation energy is relative to Cu's fitted energy, Fe's fitted energy and O₂'s fitted energy.", "Our list of phases has no other structure of this formula, so none was compared.", "Its gap is called direct or indirect in the zone of the magnetic cell, which is twice as large as the crystal's primitive cell and folds its bands.", "In our tests on ten oxides and oxychlorides of divalent Cu, the gap in r²SCAN with a U missed measured ones by 0.4 eV on average, and was from 1.0 too narrow to 0.4 too wide.", "r²SCAN+U can choose the wrong magnetic order, or give one to a crystal that really has none.", "Where Cu is beyond divalent, the gap and the moments can be false: r²SCAN with a U gave both to LaCuO₃, whose films are paramagnetic metals (Wang et al., arXiv:2504.07369, 2025)."], "caution": "Some of these results are doubtful; see the notes after them.", "structure": {"cell": {"a": 6.778, "b": 9.543, "c": 3.054}, "sites": [["Cu", "2a", 0, 0, 0], ["Cu", "4f", 0.25, 0.25, 0.5], ["Fe", "2b", 0.5, 0, 0], ["O", "4j", 0, 0.3604, 0.5], ["O", "8p", 0.1976, 0.1261, 0]], "relaxed_in": "r²SCAN+U (U = 3 eV on Cu and 2.5 eV on Fe)", "before_relaxation": {"source": "a calculated one from the Alexandria database", "space_group": "Cmmm", "cell": {"a": 6.847, "b": 9.61, "c": 3.102}, "sites": [["Cu", "2a", 0, 0, 0], ["Cu", "4f", 0.25, 0.25, 0.5], ["Fe", "2b", 0.5, 0, 0], ["O", "4j", 0, 0.3585, 0.5], ["O", "8p", 0.201, 0.1259, 0]]}}, "values": {"formation_energy_eV_per_atom": -0.76, "energy_above_hull_meV_per_atom": 154, "band_gap_eV": 0.65, "gap_is_direct": false, "least_direct_gap_eV": 0.67, "density_g_per_cm3": 5.76, "volume_Å3_per_atom": 9.88, "magnetic_order": "antiferromagnetic", "kind_of_order_is_decided_in_this_method": true, "net_moment_μB_per_formula_unit": 0.0, "dimensions_of_bonding": 3, "is_polar": false, "nearest_neighbours_Å": {"Cu–O": 1.8, "Fe–O": 2.03}, "neighbours": {"Cu1": "4 O at 1.80 Å [CuO₄ square, angles 84 to 96°]", "Cu2": "6 O (4 at 1.96 and 2 at 2.00 Å) [CuO₆ octahedron, angles 78 to 102°]", "Fe": "8 O (4 at 2.03 and 4 at 2.38 Å) [distorted FeO₈ cube]", "O1": "2 Cu at 2.00 Å and 2 Fe at 2.03 Å", "O2": "3 Cu (1 at 1.80 and 2 at 1.96 Å) and 1 Fe at 2.38 Å"}, "shortest_distances_of_other_pairs_Å": {"Cu–Cu": 3.05, "Fe–Fe": 3.05, "Cu–Fe": 3.3}, "lowest_mixture_of_other_formulas": [{"formula": "CuO", "space_group": "C2/c", "share_of_atoms": 0.6, "formation_energy_eV_per_atom": -0.813, "structure_is_from": "the Materials Project"}, {"formula": "Fe2O3", "space_group": "R-3c", "share_of_atoms": 0.25, "formation_energy_eV_per_atom": -1.703, "structure_is_from": "the Materials Project"}, {"formula": "O2", "share_of_atoms": 0.15}], "energy_above_that_mixture_meV_per_atom": 154}, "notes_on_the_results": {"notes": ["Through its 4 O, Cu1 shares edges with 2 Fe, and corners with 8 Cu (Cu–O–Cu 122°). Through its 6 O, Cu2 shares edges with 2 Cu and 4 Fe, and corners with 6 Cu (Cu–O–Cu 116 to 122°). Through its 8 O, Fe shares edges with 10 Cu and 2 Fe.", "The relaxed crystal is itself among the listed phases, one from Alexandria.", "In its magnetic order, a distortion strains the crystal by up to 0.5% and shifts atoms by up to 0.03 Å, which is averaged out in the structure that is given. Before that averaging, Fe has 8 O (2 at 1.99, 2 at 2.06 and 4 at 2.38 Å).", "Occupations of the d shells' natural orbitals, out of 1 for each spin, with U = 3 eV on Cu and 2.5 eV on Fe: Cu1, majority 0.99 × 3, 0.97, 0.67 and minority 0.99 × 3, 0.97, 0.65; Cu2, majority 0.99 × 3, 0.98 × 2 and minority 0.99 × 3, 0.58, 0.55; Fe, majority 1.00 × 2, 0.99 × 2, 0.98 and minority 0.29, 0.22, 0.13, 0.08, 0.06.", "The electrons with a U may settle in several states, and this is the lowest that a search found in this cell."]}, "run_times": {"relaxation_and_ground_state": ["The learned potential PET-OMat, first guess at the structure, which DFT may not use (10 atoms): 9 s on 4 vCPUs (AMD EPYC).", "r²SCAN+U single point, 21 runs: from 9 s (10 atoms, 96 k-points, spin-polarised) to 19 s (10 atoms, 288 k-points, spin-polarised, light settings) on 4 vCPUs (AMD EPYC), summing to 4.9 min.", "r²SCAN+U single point, 11 runs (spin-polarised): from 11 s (20 atoms, 144 k-points, light settings) to 42 s (20 atoms, 8×8×8 k-mesh) on 16 vCPUs (AMD EPYC), summing to 3.0 min.", "r²SCAN+U search for the lowest filling of the orbitals, 3 runs (spin-polarised, light settings): from 17 s (10 atoms, 45 k-points) to 20 s (10 atoms, 36 k-points) on 4 vCPUs (AMD EPYC), summing to 56 s.", "r²SCAN+U relaxation, 4 runs (spin-polarised): from 13 s (10 atoms, 384 k-points, 6 steps) to 28 s (10 atoms, 384 k-points, 7 steps) on 16 vCPUs (AMD EPYC), summing to 77 s.", "r²SCAN+U single point with band energies, 2 runs (20 atoms, 8×8×8 k-mesh, spin-polarised): 35 s (bands at 25 k-points) and 52 s (bands at 185 k-points) on 16 vCPUs (AMD EPYC).", "Together these used 1.9 vCPU-hours."]}}